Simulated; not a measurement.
{"formula": "Al3AsSe3", "space_group": "Cm", "property": "band gap", "method": {"name": "HSE06, without phonons or spin–orbit coupling, but for the values that name the coupling", "program": "dft", "known_error": "In our tests on 150 semiconductors to which it gave 1 to 4 eV, HSE06 missed the measured gap by 0.3 eV on average, and was up to about 1 eV too narrow in ionic ones."}, "notes": ["Coordinates of k are in the reciprocal axes of the conventional cell."], "structure": {"cell": {"a": 12.987, "b": 3.879, "c": 6.803, "beta": 99.13}, "sites": [["Al", "2a", 0, 0, 0], ["Al", "2a", 0.2304, 0, 0.7678], ["Al", "2a", 0.4935, 0, 0.5046], ["As", "2a", 0.4221, 0, 0.8142], ["Se", "2a", 0.1805, 0, 0.0788], ["Se", "2a", 0.6808, 0, 0.5493], ["Se", "2a", 0.9248, 0, 0.3109]], "relaxed_in": "r²SCAN+rVV10", "starting_structure": "a calculated one, made by putting other elements into a structure from the Materials Project or the Crystallography Open Database and relaxing it with the learned potential PET-OMat"}, "values": {"band_gap_eV": 1.98, "gap_type": "direct", "valence_top_at": "zone-boundary point k = (1, 0, 0)", "conduction_bottom_at": "zone-boundary point k = (1, 0, 0)", "least_direct_gap_eV": 1.98, "band_gap_with_spin_orbit_eV": 1.97}, "ground_state": {"method": "r²SCAN+rVV10", "program": "dft", "energy_above_hull_meV_per_atom": 13, "band_gap_eV": 1.54, "magnetic_order": "none"}, "notes_on_the_results": {"notes": ["The gap with spin–orbit coupling is HSE06's, less the 0.01 eV that the coupling takes from the gap in r²SCAN on this structure."]}, "run_times": {"this_property": ["HSE06 single point with band energies (7 atoms, 72 k-points, bands at 3 k-points): 20 s on 16 vCPUs (AMD EPYC).", "r²SCAN single point, 2 runs (7 atoms): 10 s (60 k-points) and 16 s (240 k-points) on 4 vCPUs (AMD EPYC).", "r²SCAN single point with band energies, 3 runs (7 atoms, 60 k-points): from 12 s (bands at 10 k-points) to 28 s (bands at 112 k-points) on 4 vCPUs (AMD EPYC), summing to 55 s.", "r²SCAN+SOC single point with band energies (7 atoms, 60 k-points, with a search for the band edges over many further k-points): 18 s on 16 vCPUs (AMD EPYC).", "Together these used 16 vCPU-minutes.", "Of these, the runs added for a study of the band edges with spin–orbit coupling (methods run: r²SCAN, r²SCAN+SOC) used 10 vCPU-minutes.", "A calculation may also rest on runs that weren't added for it."]}}